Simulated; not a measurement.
{"formula": "TiSn7O16", "space_group": "Immm", "property": "large polarons", "method": {"name": "r²SCAN, by Fröhlich's model and Feynman's solution of it, from the band masses, the Born charges and the vibrations at Γ", "program": "dft", "known_error": "In our tests on six simple semiconductors and halides, the electrons' coupling lay within 20% of the value that follows from measurements in five (listed by Devreese, arXiv:cond-mat/0004497) and was half of it in CuCl (whose measured phonon we took from memory), and holes, edges of d or f bands and compounds of Pb, Bi or Po weren't tested."}, "notes": ["Spin–orbit coupling is left out. Where the edge is made of the p, d or f levels of Sn, it can change a mass severalfold, and the other values change with the mass.", "Masses are in electron masses, at the polar phonons' energy from each band edge, and α is the Fröhlich coupling. The model leaves out short-range forces, which can trap a carrier whatever its α.", "The remaining notes are on the crystal's structure and ground state.", "The gap in r²SCAN is typically 20 to 30% too narrow, by our tests."], "structure": {"cell": {"a": 6.7, "b": 6.708, "c": 12.692}, "sites": [["Ti", "2a", 0, 0, 0], ["Sn", "2c", 0.5, 0.5, 0], ["Sn", "4i", 0, 0, 0.2474], ["Sn", "4j", 0.5, 0, 0.1236], ["Sn", "4j", 0.5, 0, 0.3757], ["O", "4e", 0.2988, 0, 0], ["O", "4f", 0.1955, 0.5, 0], ["O", "8l", 0, 0.1904, 0.1189], ["O", "8l", 0, 0.1944, 0.374], ["O", "8m", 0.3058, 0, 0.2499]], "relaxed_in": "r²SCAN", "starting_structure": "an ordered model of a disordered alloy, made by putting other elements into a structure from the Materials Project or the Crystallography Open Database and relaxing it with the learned potential PET-OMat"}, "values": {"electron_frohlich_coupling": 1.21, "electron_polaron_binding_meV": 90, "electron_polaron_mass_m_e": 0.34, "hole_frohlich_coupling": 2.86, "hole_polaron_binding_meV": 217, "hole_polaron_mass_m_e": 2.9, "mean_longitudinal_polar_phonon_meV": 73}, "ground_state": {"method": "r²SCAN", "program": "dft", "energy_above_hull_meV_per_atom": 15, "magnetic_order": "none"}, "notes_on_the_results": {"notes": ["ε∞ is 4.37 and ε₀ is 15.7, and 1/ε∞ − 1/ε₀, as a mean over directions, is 0.165. The longitudinal polar modes that screen most lie between 43 and 93 meV.", "Electrons: the conductivity mass is 0.28, and α uses ⟨√m⟩² = 0.28. Summed over the polar modes, α is 1.21, and with a mean phonon of 73 meV the length √(ħ/2mω) is 13.7 Å. The polaron is bound by 89.6 meV, and its mass is 0.34.", "Holes: the conductivity mass is 1.6, and α uses ⟨√m⟩² = 1.6. Summed over the polar modes, α is 2.86, and with a mean phonon of 73 meV the length √(ħ/2mω) is 5.8 Å. That is only a few atomic spacings, so the model's values are rough, and the carrier may well trap itself and hop. The polaron is bound by 217 meV, and its mass is 2.9."]}, "run_times": {"this_property": ["r²SCAN DFPT Γ-point phonons, permittivity and Born charges with their ground state (24 atoms, 72 k-points, further k-points of its own for the field's response): 95 s on 16 vCPUs (AMD EPYC).", "r²SCAN single point with band energies (24 atoms, 32 k-points, bands at 56 k-points): 9 s on 16 vCPUs (AMD EPYC).", "Together these used 28 vCPU-minutes."]}}